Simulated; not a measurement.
{"formula": "Tl3Ce2PaS6", "space_group": "C2/m", "property": "relaxed structure and formation energy", "method": {"name": "r²SCAN+rVV10", "program": "dft", "known_error": "On compounds of Pa to Cm in our tests, with or without rVV10, it missed over 50 measured formation enthalpies by 0.07 to 0.08 eV per atom and 147 volumes by 2.2% on average. Its competing phases and elements may have used any of our builds. Put on one zero, their energies agreed within 0.13 meV per atom in nine of ten, but about one magnetic run in fifty ended in another state."}, "notes": ["A learned potential took the relaxation's first steps, and DFT finished it. No distortion of lower symmetry was looked for, except any that an order of spins or orbitals brings, so the crystal may be unstable against one.", "The values with spin–orbit coupling rest on a further run, with no atom moved and the spins started along c. All the others leave it out. With Pa to Cm we haven't tested the coupling's effect on the formation energy against measurement, and it can differ much between functionals and between programs.", "The hull is built from a list of measured and predicted phases of these elements, in the same method. Most of those were relaxed by a learned potential and then loosely by DFT, which in a few left the potential's cell as it was.", "In our tests the cohesive energies of Th to Cm missed by up to 1 eV per atom.", "Without spin–orbit coupling, which lowers free atoms of Tl, Pb, Bi and Po, the cohesive energy is too high.", "The states at the Fermi level are averaged over about 0.1 eV.", "A label such as Tl1 counts that element's sites, in the structure's order.", "The formation energy is relative to hcp Tl, fcc Ce, tetragonal Pa and orthorhombic S₈.", "Our list of phases has no other structure of this formula, so none was compared.", "Few compounds of Pa have been made, so a missing competing phase is likelier than usual.", "r²SCAN leaves the 4f electron of trivalent Ce at the Fermi level, which can make an insulator a metal. A partly filled 4f shell has several states in r²SCAN, and a calculation can end in one that is up to 0.1 eV per atom above the lowest.", "A partly filled 5f shell has several states in r²SCAN, and a calculation can end in one that is up to 0.1 eV per atom above the lowest, with another gap and another ranking of the magnetic orders.", "The moments on protactinium are the spins alone, without the orbital moment, which opposes the spin and is usually as large or larger. The real moments on protactinium, and their order, may be quite different, or they may vanish.", "Protactinium has no stable isotope, so this crystal is radioactive.", "r²SCAN puts the filled 5f levels of protactinium too high and the empty ones too low, which can close a gap, and then makes its magnetic order unreliable.", "r²SCAN+rVV10 can give a metal moments that are too large, or that the real one lacks, and can choose the wrong order.", "The moment on Ce is the spin alone, without the orbital moment, which opposes the spin and is usually larger."], "caution": "Some of these results are doubtful; see the notes after them.", "values": {"formation_energy_eV_per_atom": -1.532, "energy_above_hull_meV_per_atom": 95, "cohesive_energy_eV_per_atom": 4.96, "band_gap_eV": 0.0, "states_at_fermi_level_per_eV_per_atom": 0.55, "unenhanced_sommerfeld_coefficient_mJ_per_K2_per_mol_of_atoms": 1.31, "density_g_per_cm3": 6.55, "volume_Å3_per_atom": 27.82, "magnetic_order": "ferromagnetic", "kind_of_order_is_decided_in_this_method": false, "net_moment_μB_per_formula_unit": 4.0, "formation_energy_with_spin_orbit_eV_per_atom": -1.495, "band_gap_with_spin_orbit_eV": 0.0, "states_at_fermi_level_with_spin_orbit_per_eV_per_atom": 0.67, "dimensions_of_bonding": 3, "is_polar": false, "nearest_neighbours_Å": {"Pa–S": 2.77, "Ce–S": 2.87, "Tl–S": 3.22}, "neighbours": {"Tl1": "6 S (4 at 3.23 and 2 at 3.31 Å) [TlS₆ octahedron, angles 77 to 103°]", "Tl2": "6 S (2 at 3.22, 2 at 3.23 and 2 at 3.31 Å) [TlS₆ octahedron, angles 77 to 101°]", "Ce": "6 S (2 at 2.87 and 4 at 2.88 Å) [CeS₆ octahedron, angles 83 to 95°]", "Pa": "6 S at 2.77 Å [PaS₆ octahedron, angles 87 to 93°]", "S1": "1 Pa at 2.77 Å, 2 Ce at 2.88 Å and 3 Tl (2 at 3.22 and 1 at 3.31 Å)", "S2": "1 Pa at 2.77 Å, 2 Ce at 2.87 and 2.88 Å and 3 Tl (2 at 3.23 and 1 at 3.31 Å)"}, "lowest_mixture_of_other_formulas": [{"formula": "Ce2PaS5", "space_group": "Pnma", "share_of_atoms": 0.444, "formation_energy_eV_per_atom": -2.277, "structure_is_by_analogy": true}, {"formula": "Tl4PaS4", "space_group": "C2/m", "share_of_atoms": 0.25, "formation_energy_eV_per_atom": -0.97, "structure_is_by_analogy": true}, {"formula": "TlCeS2", "space_group": "R-3m", "share_of_atoms": 0.222, "formation_energy_eV_per_atom": -1.677, "structure_is_by_analogy": true}, {"formula": "Tl", "share_of_atoms": 0.083}], "energy_above_that_mixture_meV_per_atom": 95}, "structure": {"cell": {"a": 7.209, "b": 12.471, "c": 7.803, "beta": 107.86}, "sites": [["Tl", "2a", 0, 0, 0], ["Tl", "4g", 0, 0.3318, 0], ["Ce", "4h", 0, 0.1655, 0.5], ["Pa", "2d", 0, 0.5, 0.5], ["S", "4i", 0.2491, 0, 0.7075], ["S", "8j", 0.2282, 0.3389, 0.7031]], "relaxed_in": "r²SCAN+rVV10", "before_relaxation": {"source": "a calculated one from the Alexandria database", "space_group": "C2/m", "cell": {"a": 7.166, "b": 12.407, "c": 7.942, "beta": 107.47}, "sites": [["Tl", "2a", 0, 0, 0], ["Tl", "4g", 0, 0.3321, 0], ["Ce", "4h", 0, 0.1662, 0.5], ["Pa", "2d", 0, 0.5, 0.5], ["S", "4i", 0.2465, 0, 0.7], ["S", "8j", 0.2258, 0.3396, 0.6968]]}}, "notes_on_the_results": {"notes": ["Through its 6 S, each Tl shares edges with 6 Tl, 4 Ce and 2 Pa, and corners with 4 Ce and 2 Pa. Through its 6 S, Ce shares edges with 6 Tl, 3 Ce and 3 Pa, and corners with 6 Tl. Through its 6 S, Pa shares edges with 6 Tl and 6 Ce, and corners with 6 Tl.", "The magnetic order is undecided, since an order that lay near or below parallel spins in rougher runs has no final run on this structure.", "A distortion to a lower symmetry shifts atoms by up to 0.01 Å, which is averaged out in the structure that is given."]}, "run_times": {"relaxation_and_ground_state": ["The learned potential PET-MAD, first guess at the structure, which DFT may not use (12 atoms): 9 s on 4 vCPUs (Intel Xeon).", "r²SCAN+rVV10 single point (12 atoms, 30 k-points, spin-polarised): 8.6 min on 4 vCPUs (Intel Xeon).", "r²SCAN+rVV10 single point, 11 runs (spin-polarised, light settings): from 29 s (12 atoms, 100 k-points) to 7.7 min (24 atoms, 60 k-points) on 16 vCPUs, summing to 23 min.", "r²SCAN+rVV10 relaxation, 7 runs (spin-polarised): from 3.5 min (12 atoms, 120 k-points, 7 steps) to 12 min (12 atoms, 288 k-points, 2 steps) on 16 vCPUs, summing to 57 min.", "r²SCAN+rVV10 single point, 7 runs: from 10 s (12 atoms, 100 k-points, light settings) to 2.3 min (24 atoms, 48 k-points, spin-polarised, light settings) on 16 vCPUs (Intel Xeon), summing to 9.1 min.", "r²SCAN+rVV10 relaxation, 5 runs (24 atoms, spin-polarised): from 1.9 min (72 k-points, 7 steps) to 11 min (144 k-points, 7 steps) on 16 vCPUs (Intel Xeon), summing to 32 min.", "r²SCAN+rVV10 single point with band energies, 2 runs (12 atoms, 294 k-points, spin-polarised): 3.2 min (bands at 31 k-points) and 3.3 min (bands at 373 k-points) on 16 vCPUs (Intel Xeon).", "r²SCAN+rVV10 single point with density of states (12 atoms, 4×4×4 k-mesh, 8×8×8 k-mesh for the density of states, spin-polarised): 57 s on 16 vCPUs (Intel Xeon).", "r²SCAN+rVV10+SOC single point with density of states (12 atoms, 4×4×4 k-mesh, 8×8×8 k-mesh for the density of states): 5.5 min on 16 vCPUs (Intel Xeon).", "Together these used 36 vCPU-hours."]}}